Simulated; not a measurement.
{"formula": "ScCl3", "space_group": "R-3", "property": "relaxed structure and ground state", "method": {"name": "r²SCAN0", "program": "dft", "in_general": "The crystal is relaxed with density functional theory in a plane-wave PAW code, using r²SCAN0, a hybrid of r²SCAN with a quarter of exact exchange, with spin. DFT starts from a learned potential's guess (PET-MAD or PET-OMat) where that lies near the starting structure, and from the starting structure too where the guess goes far. A few collinear magnetic orders are tried wherever a moment survives, and the relaxation keeps the starting symmetry unless such an order lowers it. All this is at 0 K, for perfectly ordered crystals, without zero-point energy, spin–orbit coupling, a Hubbard U or long-range dispersion forces. Here r²SCAN relaxes each crystal first and searches its magnetic orders. r²SCAN0 then relaxes it again on a coarser k-mesh, and its energy is corrected to the usual mesh by the change that r²SCAN shows between the two. In HSE06, where we tested it, that leaves an error of about 2 meV per atom in an insulator, and up to 20 in a metal. Where both functionals give a crystal no moments and a gap of over 0.15 eV, and r²SCAN shows that the coarser mesh displaces its structure, that is corrected in the same way."}, "values": {"volume_Å3_per_atom": 27.3, "density_g_per_cm3": 2.3, "formation_energy_eV_per_atom": -2.517, "band_gap_eV": 6.43, "least_direct_gap_eV": 6.54, "magnetic_order": "none"}, "structure": {"cell": {"a": 6.408, "c": 18.423}, "sites": [["Sc", "6c", 0, 0, 0.1667], ["Cl", "18f", -0.0001, 0.3622, 0.5765]], "relaxed_in": "r²SCAN0", "starting_structure": "a measured one from the Crystallography Open Database", "before_relaxation": {"space_group": "R-3", "cell": {"a": 6.378, "c": 17.79}, "sites": [["Sc", "6c", 0, 0, 0.1667], ["Cl", "18f", 0.001, 0.3457, 0.5791]]}}, "measured": ["Measured at 293 K: a = 6.378 Å and c = 17.790 Å (Acta Chemica Scandinavica, 1994; COD 1558410). The relaxed volume is 4.5% larger. In the measured cell, the relaxed fractional coordinates put every atom within 0.12 Å of its measured place."], "notes_on_the_results": {"notes": ["Relaxed ScCl₃: space group R-3, 8 atoms in the primitive cell, 27.30 Å³ per atom, 2.30 g/cm³", "Neighbours: Sc has 6 Cl at 2.49 Å [ScCl₆ octahedron, angles 84 to 94°]. Cl has 2 Sc at 2.49 Å (96° apart). The shortest Sc–Sc distance is 3.70 Å.", "The strongest bonds, judged by their lengths, form layers, and the shortest contact between those is Cl–Cl at 3.90 Å.", "Formation energy: −2.517 eV per atom, from hcp Sc (space group P6_3/mmc, ferromagnetic in the lowest state that our search found in r²SCAN0, unlike the real metal) and Cl₂ molecules.", "Magnetism: no moments.", "r²SCAN had relaxed the crystal to 27.24 Å³ per atom.", "Band gap (r²SCAN0): 6.43 eV, indirect, from a point near k = (0.24, −0.14, 0.07) to the zone-boundary point k = (0.5, 0, 0.5). The least direct gap is 6.54 eV, at the zone-boundary point k = (0.5, 0, 0.5). On this structure r²SCAN's gap is 4.28 eV, from a point near k = (0.24, −0.14, 0.07) to a point near k = (0.57, −0.29, 0.2), and its least direct gap is 4.37 eV. Here k is in the reciprocal axes of the conventional cell."]}, "run_times": {"this_calculation": ["r²SCAN single point, 3 runs (8 atoms): from 3 s (16 k-points) to 9 s (50 k-points, spin-polarised) on 4 vCPUs (AMD EPYC), summing to 17 s.", "r²SCAN relaxation (8 atoms, 50 k-points, 6 steps): 14 s on 4 vCPUs (AMD EPYC).", "r²SCAN relaxation (8 atoms, 200 k-points, 2 steps): 3 s on 16 vCPUs (AMD EPYC).", "r²SCAN0 relaxation (8 atoms, 16 k-points, 6 steps): 21 s on 16 vCPUs (Intel Xeon).", "r²SCAN single point with band energies, 3 runs (8 atoms, 50 k-points): from 5 s (bands at 15 k-points) to 8 s (bands at 65 k-points) on 4 vCPUs (AMD EPYC), summing to 20 s.", "r²SCAN0 single point with band energies (8 atoms, 25 k-points, bands at 4 k-points): 10 s on 16 vCPUs (Intel Xeon).", "Together these used 12 vCPU-minutes."]}}